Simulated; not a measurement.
{"formula": "Tl3InV2Cl9", "space_group": "C2/m", "property": "magnetic ground state among collinear orders", "method": {"name": "r²SCAN+U+rVV10 (U = 1 eV on V)", "program": "dft", "known_error": "On oxides and halides with a U in our tests, it told rightly whether a magnet has a net moment or is an antiferromagnet in 158 of 184, missed measured ordered moments by 0.3 μB on average, and gave an order to 10 of 11 that really have none. Its competing phases and elements may have used any of our builds. Put on one zero, their energies agreed within 0.13 meV per atom in nine of ten, but about one magnetic run in fifty ended in another state."}, "notes": ["The moments are spins alone, and a site's is that within a sphere whose radius is about 0.4 of its atom's shortest bond.", "The values with spin–orbit coupling rest on a further run, with no atom moved and the spins started along c. All the others leave it out.", "In our tests on five chlorides and bromides, the gap in r²SCAN with a U was up to 1.5 eV too narrow.", "With a U, an order of the d orbitals can distort a crystal far more than it really does."], "caution": "Some of these results are doubtful; see the notes after them.", "structure": {"cell": {"a": 12.016, "b": 7.019, "c": 9.912, "beta": 91.24}, "sites": [["Tl", "2a", 0, 0, 0], ["Tl", "4i", 0.3255, 0, 0.2685], ["In", "2c", 0, 0, 0.5], ["V", "4i", 0.3334, 0, 0.8497], ["Cl", "2b", 0, 0.5, 0], ["Cl", "4e", 0.25, 0.25, 0], ["Cl", "4i", 0.1634, 0, 0.7281], ["Cl", "8j", 0.0911, 0.2542, 0.2838]], "relaxed_in": "r²SCAN+U+rVV10 (U = 1 eV on V)", "starting_structure": "a calculated one from the Alexandria database"}, "values": {"magnetic_order": "antiferromagnetic", "kind_of_order_is_decided_in_this_method": true, "net_moment_μB_per_formula_unit": 0.0, "site_moments_μB": {"V": [2.1, -2.1]}, "with_spin_orbit": {"sizes_of_spin_moments_μB": {"V": 2.1}}, "without_it_on_the_same_k_points": {"sizes_of_spin_moments_μB": {"V": 2.1}}, "list_of_orders": [{"order": "spins opposed in none of the V–V pairs at 4.98 Å, all at 5.07 Å and all at 8.04 Å", "energy_meV_per_magnetic_atom": -3.4}, {"order": "the ground state's order (spins opposed in half of the V–V pairs at 4.98 Å, all at 5.07 Å and half at 8.04 Å)", "energy_meV_per_magnetic_atom": -2.1}, {"order": "spins opposed in none of the V–V pairs at 4.98 Å, all at 5.07 Å and none at 8.04 Å", "energy_meV_per_magnetic_atom": -1.8}, {"order": "parallel spins", "energy_meV_per_magnetic_atom": 0}, {"order": "spins opposed in all of the V–V pairs at 4.98 Å, all at 5.07 Å and none at 8.04 Å", "energy_meV_per_magnetic_atom": 23}]}, "ground_state": {"method": "r²SCAN+U+rVV10", "program": "dft", "energy_above_hull_meV_per_atom": 117}, "notes_on_the_results": {"notes": ["By their coarse meshes of k-points, the list's energies can be several meV off.", "The crystal's relaxation began in space group P-3m1 with 15 atoms in the primitive cell, and didn't keep that symmetry.", "Spins are parallel out to 4.94 Å, and opposed in all of the V–V pairs at 5.05 Å and in all at 6.96 Å. The spins form alternating (1 0 −1) layers, 3.9 Å apart. The pairs that Cl bridges at over 140° are V–Cl–V at 4.94 Å (180°), all parallel; and V–Cl–V at 5.05 Å (180°), all opposed.", "This is the lowest state found from 12 collinear starts. The list's distances and energies, per V, are from rougher runs with fewer k-points, on the structure relaxed from parallel spins. With the two compared states relaxed and with the full k-points, this state lies 11.4 meV per V below parallel spins. The order that is lowest in the list has no final run to set against this one, so the pattern of the opposed spins is in doubt. The list leaves out further states, from +0.8 up.", "The electrons with a U may settle in several states, and this is the lowest that a search found in this cell. The orbitals with a U have less symmetry than the starting structure, and the atoms were free to follow.", "The ground state's band edges weren't searched for again with spin–orbit coupling, so its gap with that may be too wide."]}}